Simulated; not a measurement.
{"formula": "Ca5Zn2", "space_group": "C2/c", "property": "plasma frequency and Fermi velocity", "method": {"name": "r²SCAN", "program": "The DFT code and BoltzTraP2 26.3.1", "known_error": "In our tests on 28 metals, its plasma frequencies missed the measured ones by 13% in the median and were mostly too high, most of all in the magnets Fe and FeSn, at 1.7 and 2.6 times the measured."}, "notes": ["BoltzTraP2 interpolated the bands from 2482 irreducible k-points. The sums over the Fermi surface are at 300 K, without spin–orbit coupling. The plasma frequency is Drude's, unscreened. All electrons are taken to have one mean free path λ, which isn't calculated. Correlations that make electrons heavier are left out.", "These are the figures of the magnetic order that is given, and can change much with that order."], "caution": "The crystal's structure or ground state is in some doubt; see the notes after the results.", "values": {"plasma_frequency_eV": 2.67, "rms_fermi_velocity_1e5_m_per_s": 3.13, "resistivity_times_mean_free_path_1e-16_ohm_m2": 23.5, "lowest_plasma_frequency_eV": 2.3, "highest_plasma_frequency_eV": 3.02, "resistivity_times_mean_free_path_along_best_axis_1e-16_ohm_m2": 19.5, "resistivity_times_mean_free_path_along_worst_axis_1e-16_ohm_m2": 29.1, "spin_polarisation_of_current_percent": -11}, "structure": {"cell": {"a": 17.317, "b": 6.936, "c": 7.834, "beta": 97.58}, "sites": [["Ca", "4e", 0, 0.0803, 0.25], ["Ca", "8f", 0.0908, 0.3894, 0.9232], ["Ca", "8f", 0.2188, 0.0845, 0.3115], ["Zn", "8f", 0.1103, 0.2037, 0.5786]], "relaxed_in": "r²SCAN", "starting_structure": "a calculated one from the Alexandria database"}, "ground_state": {"method": "r²SCAN", "program": "dft", "energy_above_hull_meV_per_atom": 10, "magnetic_order": "ferromagnetic", "kind_of_order_is_decided_in_this_method": false}, "notes_on_the_results": {"notes": ["The plasma frequency is 3.02 eV at 11° from c, 2.63 along b and 2.30 at 11° from the normal to the bc plane, with a root mean square of 2.67.", "The resistivity times λ is 19.5 × 10⁻¹⁶ Ω m² at 15° from c, 23.7 along b and 29.1 at 15° from the normal to the bc plane, with a harmonic mean of 23.5.", "The mean plasma frequency is 1.78 eV for the majority spin and 1.99 eV for the minority spin, which add in squares. In these sums the two spins have 0.45 and 0.47 states per eV and atom, with root-mean-square velocities of 2.98 and 3.26 × 10⁵ m/s. With one relaxation time, the current's spin polarisation is 11%, in favour of the minority spin.", "The remaining notes are on the crystal's structure and ground state.", "The magnetic order is undecided, since a rougher run with opposed spins, which are slight within the atomic spheres, ended near or below parallel spins and wasn't followed up. DFT often gives a metal weak moments that the real one lacks, so this one's may not be real."]}, "run_times": {"this_property": ["r²SCAN single point with band energies, 12 runs (14 atoms, 192 k-points, spin-polarised): from 1.9 min (bands at 137 k-points) to 3.2 min (bands at 507 k-points) on 16 vCPUs (AMD EPYC), summing to 30 min.", "BoltzTraP2, band interpolation and Boltzmann transport, 5 runs (14 atoms): from 3 s (18 bands, 50 irreducible k-points) to 35 s (20 bands, 2,482 irreducible k-points) on 4 vCPUs (AMD EPYC), summing to 55 s.", "Together these used 8.1 vCPU-hours."]}}